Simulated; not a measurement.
{"formula": "La2MoO6", "space_group": "C2/c", "property": "electric field gradients and quadrupole couplings", "method": {"name": "r²SCAN", "program": "dft", "known_error": "In our tests on 74 crystals, 83 quadrupole couplings of various elements lay typically 10% from the measured ones, and within 25% four times in five, though small ones can be far off."}, "notes": ["The gradients are for atoms at rest. Vzz is the tensor's principal value of largest size. A coupling is the size of eQVzz/h, for the isotope's tabulated quadrupole moment Q (Stone, IAEA, INDC(NDS)-0833, 2021). A site's number counts its element's sites in the structure's order.", "The remaining notes are on the crystal's structure and ground state.", "The gap in r²SCAN is typically 20 to 30% too narrow, by our tests."], "caution": "Some of these results are doubtful; see the notes after them.", "structure": {"cell": {"a": 17.03, "b": 11.637, "c": 5.641, "beta": 107.99}, "sites": [["La", "4e", 0, 0.1132, 0.25], ["La", "4e", 0, 0.6324, 0.25], ["La", "8f", 0.1722, 0.1166, 0.8853], ["Mo", "8f", 0.1533, 0.3561, 0.4414], ["O", "8f", 0.0753, 0.2402, 0.5894], ["O", "8f", 0.0823, 0.4619, 0.4818], ["O", "8f", 0.0932, 0.0144, 0.0785], ["O", "8f", 0.1075, 0.2784, 0.1528], ["O", "8f", 0.2262, 0.2987, 0.7243], ["O", "8f", 0.2284, 0.4432, 0.3626]], "relaxed_in": "r²SCAN", "starting_structure": "a guess, made by putting other elements into another crystal's structure, and relaxing or resizing it with learned potentials"}, "values": {"sites": {"La1": {"Vzz_1e21_V_per_m2": -7.3, "asymmetry": 0.25, "Vzz_axis": "at 84° to its shortest bond (to O)", "isotope": "139La", "quadrupole_coupling_size_MHz": 36.3, "highest_NQR_line_MHz": 7.74}, "La2": {"Vzz_1e21_V_per_m2": 15.4, "asymmetry": 0.19, "Vzz_axis": "at 87° to its shortest bond (to O)", "isotope": "139La", "quadrupole_coupling_size_MHz": 76.5, "highest_NQR_line_MHz": 16.3}, "La3": {"Vzz_1e21_V_per_m2": 13.9, "asymmetry": 0.47, "Vzz_axis": "at 73° to its shortest bond (to O)", "isotope": "139La", "quadrupole_coupling_size_MHz": 69.2, "highest_NQR_line_MHz": 14.5}, "Mo": {"Vzz_1e21_V_per_m2": -8.42, "asymmetry": 0.76, "isotope": "95Mo", "quadrupole_coupling_size_MHz": 4.48, "highest_NQR_line_MHz": 1.23}, "O1": {"Vzz_1e21_V_per_m2": 3.12, "asymmetry": 0.48, "isotope": "17O", "quadrupole_coupling_size_MHz": 1.93, "highest_NQR_line_MHz": 0.557}, "O2": {"Vzz_1e21_V_per_m2": 3.39, "asymmetry": 0.35, "isotope": "17O", "quadrupole_coupling_size_MHz": 2.1, "highest_NQR_line_MHz": 0.615}, "O3": {"Vzz_1e21_V_per_m2": -1.19, "asymmetry": 0.83, "isotope": "17O", "quadrupole_coupling_size_MHz": 0.739, "highest_NQR_line_MHz": 0.201}, "O4": {"Vzz_1e21_V_per_m2": 3.32, "asymmetry": 0.15, "isotope": "17O", "quadrupole_coupling_size_MHz": 2.06, "highest_NQR_line_MHz": 0.614}, "O5": {"Vzz_1e21_V_per_m2": 4.1, "asymmetry": 0.77, "isotope": "17O", "quadrupole_coupling_size_MHz": 2.54, "highest_NQR_line_MHz": 0.698}, "O6": {"Vzz_1e21_V_per_m2": -1.44, "asymmetry": 0.45, "isotope": "17O", "quadrupole_coupling_size_MHz": 0.891, "highest_NQR_line_MHz": 0.258}}}, "ground_state": {"method": "r²SCAN", "program": "dft", "energy_above_hull_meV_per_atom": 0, "magnetic_order": "none"}, "notes_on_the_results": {"notes": ["Where the asymmetry is near 1, Vzz's sign and axis say little."]}, "run_times": {"this_property": ["r²SCAN single point with electric field gradients (36 atoms, 75 k-points): 22 s on 16 vCPUs (AMD EPYC)."]}}